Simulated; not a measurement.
{"formula": "ScRuSi", "space_group": "Pnma", "property": "orbital make-up of the electronic states", "method": {"name": "r²SCAN, with Löwdin's projections of the states", "program": "our DFT code", "known_error": "In our tests on 61 crystals, our DFT code and VASP agreed within 0.05 eV on a centre and 1 point on a share nine times in ten, but another choice of orbitals often changes a share by 10 to 60% of itself, and typically moves a centre by 0.1 eV, or by 0.3 for an early metal's d and 0.7 for a metal's p."}, "notes": ["Our DFT code projects the states on free atoms' orbitals, made orthogonal by Löwdin's method, and our own script averages over energy, so counts and shares are approximate.", "A shell's centre is the mean energy of the middle 80% of its filled states, over all its element's atoms, and its marks are the means around their 10% and 90% points. Its count includes its share of the bonds, so a formally empty shell has one too.", "Energies are from the Fermi level, and states are counted down to −12 eV, or −17 for Sc 3d and Si 3p. A shell may have gaps between its marks, so its centre is a mean and needn't be a level. Weight in a distant band can pull a mark far out, and the centre too.", "Densities of states are of both spins, and are converged to about 5%, except beside narrow peaks and in dips. Those at the Fermi level are averaged over about 0.1 eV, so beside a steep edge they take in its tail.", "The rest of the states lies in shells that aren't named, such as most elements' outer s, or in no orbital, as between the atoms. Most metals' empty p shells aren't projected on, so their neighbours' counts and shares take in part of that weight.", "The d shell of Sc is wide enough to take in part of the neighbours' states, so its weight in the filled states and at the Fermi level can be too high.", "The remaining notes are on the crystal's structure and ground state.", "A real form can lie above another if it is made at high pressure or temperature. DFT can also misrank two forms, as r²SCAN puts rutile above anatase, and hcp Co above bcc."], "values": {"filled_shells": {"Sc 3d": {"electrons_per_atom": 1.8, "centre_eV": -1.99, "lower_mark_eV": -5.8, "upper_mark_eV": -0.2}, "Ru 4d": {"electrons_per_atom": 7.6, "centre_eV": -2.42, "lower_mark_eV": -4.7, "upper_mark_eV": -0.7}, "Si 3p": {"electrons_per_atom": 2.9, "centre_eV": -3.36, "lower_mark_eV": -4.9, "upper_mark_eV": -0.7}}, "states_at_the_fermi_level_per_eV_per_atom": 0.81, "mean_states_per_eV_per_atom_in_ranges_from_the_fermi_level": {"−1.5 to 0 eV": 0.83, "−0.3 to 0 eV": 0.89, "0 to 0.3 eV": 0.47, "0 to 1.5 eV": 0.44}, "shares_at_the_fermi_level_percent": {"Sc 3d": 37, "Ru 4d": 33, "Si 3p": 21, "the rest": 9}, "states_at_the_fermi_level_per_eV_per_atom_of_its_element": {"Sc 3d": 0.9, "Ru 4d": 0.8, "Si 3p": 0.52}}, "structure": {"cell": {"a": 6.65, "b": 4.157, "c": 6.924}, "sites": [["Sc", "4c", 0.0079, 0.25, 0.1875], ["Ru", "4c", 0.3433, 0.25, 0.9387], ["Si", "4c", 0.2036, 0.25, 0.611]], "relaxed_in": "r²SCAN", "starting_structure": "a calculated one from the Materials Project"}, "ground_state": {"method": "r²SCAN", "program": "our DFT code", "energy_above_hull_meV_per_atom": 32, "magnetic_order": "none"}, "notes_on_the_results": {"notes": ["Within 1.5 eV of the Fermi level the density of states, per eV and atom and averaged over about 0.1 eV, is highest (1.02) at the lower end of that range. Within 1.5 eV of the Fermi level it is lowest (0.31) at +0.70 eV.", "The remaining notes are on the crystal's structure and ground state.", "The crystal lies 32 meV per atom above another structure of this formula, one from the Materials Project in space group P-62m."]}, "run_times": {"this_property": ["Our DFT code, r²SCAN single point with density of states (12 atoms, 270 k-points, 1,600-point k-mesh for the density of states): 28 s on 16 vCPUs (AMD EPYC)."]}}